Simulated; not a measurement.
{"formula": "NbS2Cl2", "space_group": "C2/m", "property": "relaxed structure and ground state", "method": {"name": "LAK", "program": "VASP 6.6.1", "in_general": "The crystal is relaxed with density functional theory in VASP, a plane-wave PAW code, using LAK, a meta-GGA functional, with spin. DFT starts from a learned potential's guess (PET-MAD or PET-OMat) where that lies near the starting structure, and from the starting structure too where the guess goes far. A few collinear magnetic orders are tried wherever a moment survives, and the relaxation keeps the starting symmetry unless such an order lowers it. All this is at 0 K, for perfectly ordered crystals, without zero-point energy, spin–orbit coupling, a Hubbard U or long-range dispersion forces. VASP gives the energies, forces and stresses, and our own optimiser moves the atoms and the cell, with the stress corrected for the finite cutoff."}, "structure": {"cell": {"a": 6.382, "b": 11.252, "c": 6.812, "beta": 111.11}, "sites": [["Nb", "4g", 0, 0.128, 0], ["S", "4i", 0.151, 0, 0.3212], ["S", "4i", 0.3403, 0, 0.1414], ["Cl", "8j", 0.2225, 0.207, 0.7714]], "relaxed_in": "LAK", "starting_structure": "a measured one from the Crystallography Open Database", "before_relaxation": {"space_group": "C2/m", "cell": {"a": 6.278, "b": 11.091, "c": 6.693, "beta": 111.06}, "sites": [["Nb", "4g", 0, 0.1295, 0], ["S", "4i", 0.1468, 0, 0.3242], ["S", "4i", 0.3441, 0, 0.1477], ["Cl", "8j", 0.2214, 0.2077, 0.7653]]}}, "values": {"volume_Å3_per_atom": 22.82, "density_g_per_cm3": 3.32, "formation_energy_eV_per_atom": -1.299, "band_gap_eV": 1.88, "least_direct_gap_eV": 1.88, "magnetic_order": "none"}, "measured": ["Measured at an unlisted temperature: a = 6.278 Å, b = 11.091 Å, c = 6.693 Å and β = 111.06° (Rijnsdorp et al., Journal of Solid State Chemistry 30, 365, 1979; COD 1522781). The relaxed volume is 4.9% larger. In the measured cell, the relaxed fractional coordinates put every atom within 0.04 Å of its measured place."], "notes_on_the_results": {"notes": ["Relaxed NbS₂Cl₂: space group C2/m, 10 atoms in the primitive cell, 22.82 Å³ per atom, 3.32 g/cm³", "Neighbours: Nb has 4 S (2 at 2.49 and 2 at 2.50 Å), 4 Cl (2 at 2.61 and 2 at 2.65 Å) and 1 Nb at 2.88 Å. S1 has 1 S at 2.01 Å and 2 Nb at 2.50 Å. S2 has 1 S at 2.01 Å and 2 Nb at 2.49 Å. Cl has 2 Nb at 2.61 and 2.65 Å (106° apart).", "The strongest bonds, judged by their lengths, form layers, and the shortest contact between those is S–S at 3.61 Å.", "Formation energy: −1.299 eV per atom, from bcc Nb (space group Im-3m), orthorhombic S₈ (space group Fddd) and Cl₂ molecules.", "Magnetism: no moments survive from a start with parallel spins.", "Band gap (LAK): 1.88 eV, direct, at the zone-boundary point k = (0, 1, 0.5). Here k is in the reciprocal axes of the conventional cell."]}, "run_times": {"this_calculation": ["VASP, LAK single point (10 atoms, 3×3×3 k-mesh, spin-polarised, light settings): 1.9 min on 4 vCPUs (Intel Xeon).", "The learned potential PET-OMat, finite-difference Hessian to precondition DFT's relaxation, 2 runs (10 atoms): 9 to 12 s each on 4 vCPUs.", "VASP, LAK relaxation, 2 runs (10 atoms): 3.8 min (100 k-points, 3 steps) and 4.1 min (3×3×3 k-mesh, 5 steps) on 16 vCPUs (AMD EPYC).", "VASP, LAK single point with band energies (10 atoms, 36 k-points, bands at 148 k-points): 9.2 min on 4 vCPUs (AMD EPYC).", "Together these used 2.9 vCPU-hours."]}}